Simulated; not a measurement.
{"series": "Ta(CH3)3Cl* → Ta(CH3)2Cl* + CH3*, on the clean faces of conductors", "what_changes": "the face", "about": "These values are gathered from the members' own records, and the series may have further members that aren't given here. A pair of members is compared in the methods that have both. The methods disagree on it if two put it in opposite orders, each by more than any stated margin, and it's otherwise too close to tell if one is within that margin. Signs are counted likewise. A percentage is null where the mean size is within the margin. Agreement between methods doesn't show that they're right.", "quantities": [{"quantity": "the reaction's energy, in eV", "methods_and_checks": ["Plane-wave PAW DFT. rev-vdW-DF2 made the structures and vibrations, from starts that learned potentials proposed, and r²SCAN+rVV10, optB88-vdW and RPBE are single points on those structures. optB88-vdW is close kin to rev-vdW-DF2, so their agreement shows little, and RPBE has no dispersion, so it binds large fragments too weakly. A star marks what is adsorbed. Each fragment is alone in its cell on a clean face, where a film that grows is crowded and rough. Energies are electronic, with no zero-point energy unless they say so. Against 9 binding energies of H, O and small molecules on Ru, Rh and Ir, derived from measurements, the mean absolute error was 0.33 eV (29% of the mean size) in rev-vdW-DF2, 0.49 (43%) in r²SCAN+rVV10, 0.33 (29%) in optB88-vdW and 0.29 (25%) in RPBE. In rev-vdW-DF2, all of them were too strong. RPBE's error is mostly that of NH₃ and two alkanes, which it binds too weakly or not at all. In rev-vdW-DF2, 7 differences between them of over 0.2 eV (0.61 on average) were 25% off, and 100% had the right sign. So rev-vdW-DF2 missed our pass mark (0.2 eV and 25%, with differences under 50% off and 85% right in sign). Trends between faces are barely tested. No measured case had a halogen, a precursor or a large ligand, or was on Mo or a compound. In all 26 whole reactions that were checked against tabulated enthalpies (of metal halides, carbonyls and RuO₄), all four methods put the way from the gaseous precursor to the film too far uphill, by a mean 1.6 to 1.9 eV a molecule (47% to 57% of the mean size). Their spread doesn't show this error, and how it's shared among the steps is unknown."], "members": [{"member": "Al₃Ta(110)", "rev-vdW-DF2": 0.2, "r²SCAN+rVV10": 0.29, "optB88-vdW": 0.14, "RPBE": -0.01}, {"member": "TaSi₂(10-12)", "note": "Ta(CH3)2Cl* moves distant atoms of the slab by up to 0.92 Å, so its energy may include a change of the face itself.", "rev-vdW-DF2": -1.38, "r²SCAN+rVV10": -1.68, "optB88-vdW": -1.35, "RPBE": -1.29}, {"member": "ε-TaN(10-11)", "rev-vdW-DF2": -0.57, "r²SCAN+rVV10": -0.55, "optB88-vdW": -0.52, "RPBE": -0.5}], "agreement": {"margin": 0.05, "all methods but RPBE": {"on_each_member's_sign": {"agree": 3, "disagree": 0}, "on_each_pair's_order": {"agree": 3, "disagree": 0}}, "all methods": {"on_each_member's_sign": {"agree": 2, "disagree": 0, "too_close_to_tell": 1}, "on_each_pair's_order": {"agree": 3, "disagree": 0}}, "r²SCAN+rVV10 against rev-vdW-DF2": {"on_each_member's_sign": {"agree": 3, "disagree": 0}, "on_each_pair's_order": {"agree": 3, "disagree": 0}, "mean_difference": -0.0633, "mean_absolute_difference_as_percent_of_the_mean_size": 19.1, "mean_absolute_difference_in_changes_between_members_as_percent_of_their_mean_size": 24.7}, "optB88-vdW against rev-vdW-DF2": {"on_each_member's_sign": {"agree": 3, "disagree": 0}, "on_each_pair's_order": {"agree": 3, "disagree": 0}, "mean_difference": 0.00667, "mean_absolute_difference_as_percent_of_the_mean_size": 6.5, "mean_absolute_difference_in_changes_between_members_as_percent_of_their_mean_size": 7.0}, "RPBE against rev-vdW-DF2": {"on_each_member's_sign": {"agree": 2, "disagree": 0, "too_close_to_tell": 1}, "on_each_pair's_order": {"agree": 3, "disagree": 0}, "mean_difference": -0.0167, "mean_absolute_difference_as_percent_of_the_mean_size": 17.2, "mean_absolute_difference_in_changes_between_members_as_percent_of_their_mean_size": 19.0}}}, {"quantity": "the barrier, as the rise from the reactants to the highest of them, the top and the products, in eV", "methods_and_checks": ["Plane-wave PAW DFT. rev-vdW-DF2 made the structures and vibrations, from starts that learned potentials proposed, and r²SCAN+rVV10, optB88-vdW and RPBE are single points on those structures. optB88-vdW is close kin to rev-vdW-DF2, so their agreement shows little, and RPBE has no dispersion, so it binds large fragments too weakly. A star marks what is adsorbed. Each fragment is alone in its cell on a clean face, where a film that grows is crowded and rough. Energies are electronic, with no zero-point energy unless they say so. Against 15 barriers of small molecules on Ru, Rh, Ir and NiAl, derived from measurements (three are those of functionals that match molecular beams, one of them RPBE), the mean absolute error was 0.41 eV (46% of the mean size) in rev-vdW-DF2, 0.50 (55%) in r²SCAN+rVV10, 0.35 (39%) in optB88-vdW and 0.16 (18%) in RPBE. On average rev-vdW-DF2 put the 7 from the gas 0.56 eV (77%) too low, the 5 splittings on the surface 0.29 eV (31%) too low and the 3 recombinations 0.28 eV (22%) too high. In rev-vdW-DF2, 29 differences between them of over 0.2 eV (0.87 on average) were 58% off, and 86% had the right sign. So rev-vdW-DF2 missed our pass mark (0.2 eV and 25%, with differences under 50% off and 85% right in sign). RPBE met it. Trends between faces are barely tested. No measured case had a halogen, a precursor or a large ligand, or was on Mo or a silicide. In all 26 whole reactions that were checked against tabulated enthalpies (of metal halides, carbonyls and RuO₄), all four methods put the way from the gaseous precursor to the film too far uphill, by a mean 1.6 to 1.9 eV a molecule (47% to 57% of the mean size). Their spread doesn't show this error, and how it's shared among the steps is unknown."]}]}